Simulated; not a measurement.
{"formula": "C14H12ClN5", "space_group": "P-1", "property": "Bader charges", "method": {"name": "r²SCAN+rVV10, with Bader's analysis of the density", "program": "our DFT code", "known_error": "In our tests on over 100 crystals, our DFT code's and VASP's mean charges of an element differed by 0.01 e in the median, and by about 0.3 e at most, in perchlorates, where our DFT code's match a calculation with all the electrons."}, "notes": ["Sites are numbered by element in the order of the structure's list, and are given only where an element's atoms differ by 0.05 e or more.", "A Bader charge is not an oxidation state: in a salt it's usually smaller, and in an alloy it also counts how the atoms share the space.", "Our own script averages the atoms' charges, and gives any maximum of the density on a bond between two like atoms of a non-metal or metalloid to those atoms.", "The remaining notes are on the crystal's structure and ground state.", "In a crystal of molecules, the gap in r²SCAN+rVV10 was typically 35 to 45% narrower than by G₀W₀ in our tests."], "values": {"mean_charges_e": {"C": 0.31, "H": 0.2, "N": -1.3, "Cl": -0.26}, "charges_of_unlike_sites_e": {"C1": 0.01, "C2": 0.04, "C3": -0.03, "C4": 0.01, "C5": 0.84, "C6": 0.3, "C7": -0.02, "C8": 1.02, "C9": -0.04, "C10": 0.83, "C11": 0.16, "C12": 0.1, "C13": 0.16, "C14": 0.99, "H1": 0.49, "H2": 0.06, "H3": 0.45, "H4": 0.07, "H5": 0.09, "H6": 0.06, "H7": 0.07, "H8": 0.06, "H9": 0.07, "H10": 0.44, "H11": 0.05, "H12": 0.48, "N1": -1.27, "N2": -1.33, "N3": -1.35, "N4": -1.3, "N5": -1.27}, "mean_basin_volumes_Å3": {"C": 9.4, "H": 5.3, "N": 17.1, "Cl": 28.8}}, "structure": {"cell": {"a": 8.3, "b": 8.387, "c": 10.065, "alpha": 93.96, "beta": 112.34, "gamma": 94.07}, "sites": [["C", "2i", 0.0037, 0.248, 0.441], ["C", "2i", 0.0549, 0.3709, 0.3753], ["C", "2i", 0.1202, 0.2108, 0.5734], ["C", "2i", 0.2186, 0.4578, 0.4407], ["C", "2i", 0.2592, 0.0376, 0.8742], ["C", "2i", 0.2714, 0.0837, 0.2796], ["C", "2i", 0.2867, 0.2944, 0.641], ["C", "2i", 0.2964, 0.8093, 0.1902], ["C", "2i", 0.3335, 0.4186, 0.5732], ["C", "2i", 0.3265, 0.5391, 0.1151], ["C", "2i", 0.385, 0.0874, 0.8217], ["C", "2i", 0.4067, 0.2603, 0.7923], ["C", "2i", 0.3999, 0.6953, 0.1701], ["C", "2i", 0.4903, 0.9787, 0.7973], ["H", "2i", 0.0453, 0.8635, 0.1358], ["H", "2i", 0.079, 0.1156, 0.6247], ["H", "2i", 0.071, 0.6645, 0.1339], ["H", "2i", 0.1256, 0.8172, 0.6097], ["H", "2i", 0.177, 0.1333, 0.1876], ["H", "2i", 0.2023, 0.0238, 0.3379], ["H", "2i", 0.2552, 0.5555, 0.3892], ["H", "2i", 0.3645, 0.1798, 0.3523], ["H", "2i", 0.3682, 0.3342, 0.8674], ["H", "2i", 0.3651, 0.78, 0.8295], ["H", "2i", 0.4608, 0.4877, 0.6241], ["H", "2i", 0.4294, 0.244, 0.1616], ["N", "2i", 0.1278, 0.7776, 0.1728], ["N", "2i", 0.1521, -0.0006, 0.9177], ["N", "2i", 0.2695, 0.4059, 0.0705], ["N", "2i", 0.3684, 0.9673, 0.2343], ["N", "2i", 0.4638, 0.8181, 0.7999], ["Cl", "2i", 0.0879, 0.5819, 0.7912]], "relaxed_in": "r²SCAN+rVV10", "starting_structure": "a measured one from the Crystallography Open Database"}, "ground_state": {"method": "r²SCAN+rVV10", "program": "our DFT code", "energy_above_hull_meV_per_atom": 264, "magnetic_order": "none"}, "notes_on_the_results": {"notes": ["The basins leave out 4% of the cell, where the density is under 0.001 electrons per bohr³."]}, "run_times": {"this_property": ["Our DFT code, r²SCAN+rVV10 single point with Bader charges (64 atoms, 75 k-points): 29 s on 16 vCPUs (AMD EPYC)."]}}